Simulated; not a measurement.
{"formula": "AgPbCuO4", "space_group": "Imma", "property": "refractive index and optical absorption", "method": {"name": "r²SCAN by independent particles, moved to HSE06's gap, without excitons, local fields, phonons or spin–orbit coupling", "program": "dft"}, "notes": ["If this gap lies between the filled and the empty d levels of Ag and Cu, HSE06 may overstate it, since in pyrite it sets such levels over 1 eV farther apart than GW does (Zhang and Jiang, 2021, Front. Chem. 9, 747972). The onsets would then be too high, and the index too low.", "The onsets share the error of HSE06's gap. In our one test on a compound with trivalent Cu, Ag or Au, the mixed-valent AgO, HSE06's gap was a few tenths of an eV narrower than the measured one, though it often overstates other metals' gaps between d levels.", "The remaining notes are on the crystal's structure and ground state.", "r²SCAN binds monovalent Cu in oxides too weakly against divalent Cu and the metal, by about 0.1 eV for each Cu atom in our test against measurement. So it makes Cu₂O unstable against CuO and Cu, though the real one is stable."], "caution": "Some of these results are doubtful; see the notes after them.", "values": {"refractive_index_at_long_wavelengths": 3.09, "electronic_permittivity": 9.53, "refractive_index_at_589_nm": 3.06, "refractive_index_at_589_nm_by_polarisation": {"along a": 3.77, "along b": 3.01, "along c": 2.22}, "birefringence_at_long_wavelengths": 1.026, "birefringence_at_589_nm": 1.554, "abbe_number": null, "onset_of_direct_absorption_at_1_per_μm_eV": 1.38, "onset_above_band_gap_eV": 0.53, "onset_of_direct_absorption_at_10_per_μm_eV": 1.43, "direct_absorption_at_589_nm_per_μm": 28, "efficiency_of_an_ideal_solar_cell_0.5_μm_thick_by_direct_absorption_percent": 17.1}, "structure": {"cell": {"a": 5.647, "b": 6.545, "c": 10.159}, "sites": [["Ag", "4e", 0, 0.25, 0.6857], ["Pb", "4a", 0, 0, 0], ["Cu", "4c", 0.25, 0.25, 0.25], ["O", "8h", 0, 0.0644, 0.2284], ["O", "8i", 0.2452, 0.25, 0.9887]], "relaxed_in": "r²SCAN", "starting_structure": "a calculated one from the Alexandria database"}, "ground_state": {"method": "r²SCAN", "program": "dft", "energy_above_hull_meV_per_atom": 91, "magnetic_order": "none"}, "notes_on_the_results": {"notes": ["The shift to HSE06's gap, of 0.85 eV, is probably set by d or f levels. It would then be false for the other transitions, and this spectrum far from the real one.", "Every transition is moved up by 0.85 eV, which makes the least direct gap 1.32 eV, as in HSE06. The band gap in HSE06 is 0.85 eV, and without phonons nothing is absorbed between the two.", "The transition across r²SCAN's least direct gap, at Γ, is forbidden or nearly so: its Kane energy 2|p|²/m is under 0.01 eV. No transition at that point up to 3.0 eV higher has a mean Kane energy of 1 eV.", "The polarisations' onsets lie close together: their spread, from where one reaches 1 per μm to where all do, is 0.02 eV.", "Up to 8 eV, the mean ε₂, smoothed by 0.1 eV, has peaks of 13 at 1.7 eV and 4.6 at 5.0 eV.", "Light of 589 nm lies above the direct gap, so the index there is the real part of a complex one, which we haven't tested and which can change fast with the wavelength. The mean index doesn't rise from 656 nm to 486, where it is 2.74 and 2.47, so it has no Abbe number.", "Sunlight (AM1.5G) offers 52.4 mA/cm² above the band gap of 0.85 eV, of which a film 500 nm thick on a mirror, with no reflection at its front, absorbs 33.8 by direct transitions. With only the radiative loss of a perfect absorber with that gap, a film's efficiency would be 17.1%. With so indirect a gap a real film also absorbs with a phonon's help, as silicon does, and could be far more efficient. That is as uncertain as the absorption near the edge.", "The shift exceeds the gap that it corrects, so the strength of the absorption near the edge is uncertain. If p, d or f levels of Pb form a band edge, spin–orbit coupling mixes them, which can brighten a weak or forbidden transition, though not one that parity forbids.", "In hindsight, the test on AgO probably shows no error of HSE06's.", "The remaining notes are on the crystal's structure and ground state.", "In r²SCAN, a gap as narrow as this crystal's is often half the real one, or less."], "on_the_method": {"known_error": "In our test on pyrite, in which so large a shift was set by d levels, this method put the edge of absorption over 1 eV too high."}}, "run_times": {"this_property": ["HSE06 single point with band energies (14 atoms, 75 k-points, bands at 8 k-points): 42 s on 16 vCPUs (Intel Xeon).", "HSE06 single point (14 atoms, 75 k-points): 30 s on 16 vCPUs (Intel Xeon).", "r²SCAN single point with independent-particle optics (14 atoms, 180 k-points, 90-point k-mesh for the optics, 118 bands, k·p interpolation between the k-points): 33 s on 4 vCPUs (AMD EPYC).", "r²SCAN single point with independent-particle optics (14 atoms, 180 k-points, 1 k-point for the optics, 17 empty bands): 14 s on 4 vCPUs (AMD EPYC).", "Together these used 22 vCPU-minutes."]}}